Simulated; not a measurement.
{"formula": "BaMg9Zn3", "space_group": "C2/m", "property": "optical response and colour of a metal", "method": {"name": "r²SCAN", "program": "dft", "known_error": "In our tests on 21 metals, its reflectance near 633 nm missed the measured one by 4 percentage points in the median, but by 19 to 28 in copper, TiN and AuAl₂, and in an earlier test by 38 in VN."}, "notes": ["The spectrum is that of independent particles, without local fields or spin–orbit coupling. The free electrons' damping isn't calculated, but taken as 0.1 eV. The transitions between bands are smeared by 0.1 eV, and their lifetimes, which would smooth peaks and dips, are left out.", "A reflectance is a flat surface's at normal incidence, and the colour is that of its mirror reflection in daylight. They and ε are means over polarisations. The film is free-standing and has that mean ε, and the sunlight is AM1.5G. The sphere is far smaller than the wavelength, and a value for a range is a mean over photon energy.", "The lowest plasmon is taken as the first energy at which ε₁ rises through zero with an ε₂ under 2, or under 5 if that zero is sharp. The strongest peak of energy loss can lie far higher. Over 8 eV ε₁ often grazes zero, so the plasmon can be many eV wide, and another zero could have counted. Its energy hasn't been tested against measurement."], "values": {"unscreened_plasma_energy_of_free_electrons_eV": 4.27, "least_unscreened_plasma_energy_over_polarisations_eV": 3.6, "polarisation_of_plasmon_and_onset": "in the direction in which the crystal conducts best", "lowest_plasmon_eV": 10.57, "interband_onset_eV": null, "reflectance_percent": {"450 nm": 78, "550 nm": 79, "633 nm": 80, "650 nm": 80}, "permittivity_at_633_nm": {"ε1": -24, "ε2": 19}, "interband_ε2": {"0.5 eV": 128, "0.75 eV": 88, "1 eV": 57, "1.25 eV": 48, "1.5 eV": 40, "2 eV": 18, "3 eV": 6.4, "5 eV": 1.6}, "plasmonic_quality_−ε1/ε2_at_633_nm": 1.3, "colour_CIELAB": {"L*": 91, "a*": 0, "b*": 1, "C*": 1}, "sunlight_absorbed_by_an_opaque_piece_percent": 21, "daylight_through_a_10_nm_film_percent": 21, "width_of_hyperbolic_range_eV": 0.0, "absorption_of_a_small_sphere_in_water_um2_per_um3": {"400 to 700 nm": 10, "700 to 1350 nm": 2.4}, "mean_interband_ε2_from_800_to_2500_nm": 67}, "structure": {"cell": {"a": 5.615, "b": 14.484, "c": 7.588, "beta": 109.87}, "sites": [["Ba", "2a", 0, 0, 0], ["Mg", "2c", 0, 0, 0.5], ["Mg", "8j", 0.0975, 0.3864, 0.2181], ["Mg", "8j", 0.164, 0.1805, 0.3461], ["Zn", "2d", 0, 0.5, 0.5], ["Zn", "4e", 0.25, 0.25, 0]], "relaxed_in": "r²SCAN", "starting_structure": "a calculated one from the Alexandria database"}, "ground_state": {"method": "r²SCAN", "program": "dft", "energy_above_hull_meV_per_atom": 28, "magnetic_order": "none"}, "notes_on_the_results": {"notes": ["The free electrons' plasma energy is 4.27 eV (5.2 at 7° from a, 3.9 nearly perpendicular to the ab plane and 3.6 along b). The plasmon is given for light polarised in the direction in which the crystal conducts best. With the transitions between bands, the lowest plasmon lies at 10.57 eV, where that polarisation's ε₁ rises through zero and ε₂, with the free electrons' part, is 0.23.", "For light polarised in the direction in which the crystal conducts best, the ε₂ of the transitions between bands is already over 1 at 0.3 eV, the lowest energy that is looked at, so no onset is given. A clear window, in which it stays under 1 just above the plasmon, is looked for only where the plasmon lies under 5 eV.", "At 633 nm, depending on the polarisation, the reflectance runs from 77 to 82%, a contrast of 4 points by the unrounded values.", "The absorption of a small sphere of it in water has no strong, clear peak between 0.5 and 5 eV, but rises to 293 μm² per μm³ by 5 eV. The sphere's plasmon needs ε₁ near −3.5 and a small ε₂."]}, "run_times": {"this_property": ["r²SCAN single point with independent-particle optics (13 atoms, 240 k-points, 157 bands, k·p interpolation between the k-points): 67 s on 16 vCPUs (AMD EPYC)."]}}